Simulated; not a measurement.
{"formula": "MnSn(PO4)2", "space_group": "P2_1/m", "property": "electronic permittivity and Born charges", "method": {"name": "HSE06 perturbation theory, with the ions held, on the structure from r²SCAN+U (U = 1.7 eV on Mn), in its magnetic order and averaged over that order's domains", "program": "dft", "known_error": "In our tests of HSE06 on 15 magnetic insulators, beside four in which it gave no value or didn't finish, the electronic permittivity was typically 6% from the measured one, and no crystal's mean error was much over 10%, except in two compounds of Eu, whose values were 20 and 51% too high."}, "notes": ["The indices and the reflectance, at normal incidence, hold well below the gap and above the vibrations, and the polarisability is by Clausius and Mossotti's relation. A single permittivity is a mean over directions, and the single index and the reflectance follow from the mean electronic permittivity. The principal indices are listed lowest first, and the birefringence is their spread.", "Tensors have x along a and y in the plane of a and b, and a Born tensor is that of the atom at its site's listed position, with a row for each direction of the field. An element's sites are numbered in the structure's order.", "The structure's stability wasn't tested in HSE06.", "The values leave out spin–orbit coupling.", "The remaining notes are on the crystal's structure and ground state.", "In our tests on oxides of divalent Mn or Ni, the gap in r²SCAN with a U was mostly too narrow, by up to 1.8 eV.", "r²SCAN+U can choose the wrong magnetic order, or give one to a crystal that really has none."], "structure": {"cell": {"a": 4.952, "b": 5.975, "c": 10.026, "beta": 90.64}, "sites": [["Mn", "2e", 0.0724, 0.25, 0.2234], ["Sn", "2e", 0.435, 0.25, 0.7189], ["P", "2e", 0.6069, 0.25, 0.4129], ["P", "2e", 0.8677, 0.25, 0.9042], ["O", "2e", 0.1675, 0.25, 0.8667], ["O", "2e", 0.307, 0.25, 0.395], ["O", "2e", 0.6865, 0.25, 0.5621], ["O", "2e", 0.8407, 0.25, 0.0521], ["O", "4f", 0.2864, 0.5523, 0.1676], ["O", "4f", 0.253, 0.5459, 0.6569]], "relaxed_in": "r²SCAN+U (U = 1.7 eV on Mn)", "starting_structure": "a calculated one from the Materials Project"}, "values": {"electronic_permittivity": 2.88, "refractive_index": 1.7, "principal_refractive_indices": [1.677, 1.699, 1.711], "birefringence": 0.034, "reflectance_below_the_gap": 0.067, "electronic_polarisability_Å3_per_formula_unit": 13.6, "electronic_permittivity_tensor": [[2.81, 0, 0], [0, 2.89, 0], [0, 0, 2.93]], "born_charges_e": [{"site": "Mn", "mean": 2.47, "tensor": [[2.39, 0, 0.11], [0, 2.5, 0], [0.27, 0, 2.54]]}, {"site": "Sn", "mean": 4.21, "tensor": [[4.09, 0, 0.02], [0, 4.37, 0], [-0.1, 0, 4.16]]}, {"site": "P1", "mean": 3.59, "tensor": [[2.99, 0, -0.29], [0, 3.81, 0], [0.11, 0, 3.97]]}, {"site": "P2", "mean": 3.58, "tensor": [[3.87, 0, 0.52], [0, 2.91, 0], [-0.09, 0, 3.96]]}, {"site": "O1", "mean": -1.78, "tensor": [[-2.83, 0, 0.76], [0, -1.07, 0], [0.83, 0, -1.45]]}, {"site": "O2", "mean": -1.54, "tensor": [[-2.0, 0, -0.48], [0, -1.15, 0], [-0.47, 0, -1.46]]}, {"site": "O3", "mean": -1.73, "tensor": [[-1.09, 0, 0.08], [0, -1.13, 0], [0.02, 0, -2.96]]}, {"site": "O4", "mean": -1.65, "tensor": [[-1.15, 0, -0.18], [0, -1.05, 0], [-0.22, 0, -2.76]]}, {"site": "O5", "mean": -1.73, "tensor": [[-1.7, 0.09, -0.61], [-0.05, -1.97, 0.35], [-0.52, 0.26, -1.52]]}, {"site": "O6", "mean": -1.85, "tensor": [[-1.44, 0, 0.35], [-0.09, -2.63, 0.67], [0.34, 0.53, -1.47]]}]}, "ground_state": {"method": "r²SCAN+U", "program": "dft", "energy_above_hull_meV_per_atom": 32, "magnetic_order": "antiferromagnetic"}, "run_times": {"this_property": ["HSE06 single point (48 atoms, 8 k-points, spin-polarised): 2.3 min on 16 vCPUs (Intel Xeon).", "HSE06 DFPT permittivity and Born charges with their ground state (48 atoms, 8 k-points, further k-points of its own for the field's response, spin-polarised): 15 min on 32 vCPUs (Intel Xeon).", "Together these used 8.5 vCPU-hours."]}}